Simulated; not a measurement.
{"formula": "CsNaTiSe3", "space_group": "Cmcm", "property": "band gap", "method": {"name": "HSE06, without phonons or spin–orbit coupling, but for the values that name the coupling", "program": "dft", "known_error": "In our tests on 150 semiconductors to which it gave 1 to 4 eV, HSE06 missed the measured gap by 0.3 eV on average, and was up to about 1 eV too narrow in ionic ones."}, "notes": ["HSE06's band edges were sought on its k-mesh, at points where the ground state's bands lie at or near their edges, and where its own levels pointed to a narrower gap. So a place that symmetry doesn't fix is usually taken from those bands, and is only rough.", "Coordinates of k are in the reciprocal axes of the conventional cell."], "structure": {"cell": {"a": 7.494, "b": 13.447, "c": 7.095}, "sites": [["Cs", "4c", 0, 0.2551, 0.25], ["Na", "4c", 0, 0.569, 0.25], ["Ti", "4c", 0, 0.9481, 0.25], ["Se", "4c", 0, 0.7763, 0.25], ["Se", "8e", 0.2245, 0, 0]], "relaxed_in": "r²SCAN+rVV10", "starting_structure": "a calculated one, made by putting other elements into a structure from the Materials Project or the Crystallography Open Database and relaxing it with the learned potential PET-OMat"}, "values": {"band_gap_eV": 1.84, "gap_type": "indirect", "valence_top_at": "near k = (0.33, 1, 0)", "conduction_bottom_at": "Γ", "least_direct_gap_eV": 1.94, "least_direct_gap_at": "zone-boundary point k = (0, 1, 0)", "band_gap_with_spin_orbit_eV": 1.84}, "ground_state": {"method": "r²SCAN+rVV10", "program": "dft", "energy_above_hull_meV_per_atom": 11, "band_gap_eV": 1.2, "magnetic_order": "none"}, "notes_on_the_results": {"notes": ["Spin–orbit coupling doesn't change the gap in r²SCAN on this structure, and so is taken not to change HSE06's."]}, "run_times": {"this_property": ["HSE06 single point with band energies (12 atoms, 48 k-points, bands at 5 k-points): 34 s on 16 vCPUs (Intel Xeon).", "r²SCAN single point, 2 runs (12 atoms): 9 s (36 k-points) and 29 s (120 k-points) on 4 vCPUs (Intel Xeon).", "r²SCAN single point with band energies (12 atoms, 36 k-points, bands at 52 k-points): 7 s on 16 vCPUs (AMD EPYC).", "r²SCAN single point with band energies (12 atoms, 36 k-points, bands at 15 k-points): 23 s on 4 vCPUs (Intel Xeon).", "r²SCAN+SOC single point with band energies (12 atoms, 36 k-points, with a search for the band edges over many further k-points): 15 s on 16 vCPUs (Intel Xeon).", "Together these used 19 vCPU-minutes.", "Of these, the runs added for a study of the band edges with spin–orbit coupling (methods run: r²SCAN, r²SCAN+SOC) used 9.9 vCPU-minutes.", "A calculation may also rest on runs that weren't added for it."]}}